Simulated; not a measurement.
{"formula": "SiAsTe3", "space_group": "R-3", "property": "point defect", "of": {"defect": "N on Te's site"}, "method": {"name": "HSE06 supercell at one k-point, with the atoms held where r²SCAN+rVV10 left them after a search in PBEsol, and corrected for its size", "program": "VASP 6.6.1, with our DFT code for the band gap and the permittivities, and pydefect 0.10.1 for the correction", "known_error": "Only two deep acceptors' levels were checked, which were 0.06 and 0.13 eV deeper than measured."}, "notes": ["Charges from +1 to −1 were calculated, in a supercell of 50 atoms whose images lie 10.7 Å apart. There, at one mean-value k-point, away from Γ, VASP relaxed ten defect structures with PBEsol, and then, with r²SCAN+rVV10, the best at each charge that the defect held. A relaxation stops, often at its first step in the second functional, once it is predicted to gain under 4 meV more in the first or 8 meV in the second, and that gain is counted. One that runs out of steps may have up to 50 meV left. The size correction (after Kumagai and Oba) uses a static permittivity of 12 to 66 by axis.", "Only the nearest neighbours are listed, so longer bonds may be left out.", "A shallow level's depth isn't the hybrid's own, since the model takes its mass and permittivity from the study in r²SCAN.", "The remaining notes are on the crystal's structure and ground state.", "Without spin–orbit coupling, a narrow gap in r²SCAN+rVV10 of a compound of Sb, Te, Hg or Tl can be too wide as well as too narrow.", "With spin–orbit coupling a gap in r²SCAN+rVV10 is usually too narrow, so it needn't be nearer the real one than the gap without."], "caution": "Some of these results are doubtful; see the notes after them.", "values": {"host_band_gap_eV": 1.03, "stable_charges": [0, -1], "transition_levels": [{"charges": "0/-1", "above_valence_band_eV": 0.0, "below_conduction_band_eV": 1.03, "kind": "shallow acceptor"}]}, "structure": {"cell": {"a": 6.964, "c": 21.235}, "sites": [["Si", "6c", 0, 0, 0.0537], ["As", "6c", 0, 0, 0.3317], ["Te", "18f", 0.0026, 0.3488, 0.9127]], "relaxed_in": "r²SCAN+rVV10", "starting_structure": "a guess, made by putting other elements into another crystal's structure, and relaxing or resizing it with learned potentials"}, "ground_state": {"method": "r²SCAN+rVV10", "program": "our DFT code", "energy_above_hull_meV_per_atom": 2, "magnetic_order": "none"}, "notes_on_the_results": {"notes": ["VASP then ran HSE06 on two of the defect's structures and on the perfect cell, with the atoms held. Those are the states that were stable in r²SCAN or might become so, and the hybrid hasn't tested any other charge. The valence-band top is the perfect cell's highest level, moved by r²SCAN's step from its k-point to the true top, and the gap of 1.0 eV is HSE06's by our DFT code. These values leave out spin–orbit coupling, which narrows the ground state's gap by 0.11 eV.", "As the Fermi level rises through the gap, the defect's charge goes from 0 to −1. (0/−1) is shallow: no deeper state of its hole was found, and a hydrogen-like model with a calculated band mass of 0.49 free-electron masses binds it by under 0.01 eV. No positive state was found to be stable in the gap.", "Counting from the valence-band top, the study from r²SCAN+rVV10's energies, in the same gap, has (0/−1) shallow, under 0.01 eV from the valence-band top by a hydrogen-like model.", "At a charge of −1, it has 1 Si at 1.76 Å and 2 As at 1.98 Å, where Te had 1 Si at 2.52 Å and 2 As at 2.90 to 2.97 Å, and lies 1.1 Å off the site.", "In HSE06 some of the charge is in a band at a charge of 0, so that state is left out.", "These further numbers aren't settled. A state at a charge of 0 isn't counted, since some of the charge is in a band. If it is counted, then by HSE06's own states, at 0 and −1, (0/−1) lies 0.20 eV inside the valence band. The energy of so spread a hole depends on the cell. At its one k-point, the perfect crystal's highest filled level lies 0.32 eV below the valence-band top, and the hole gains up to 0.09 eV by exchange with itself."]}, "run_times": {"this_property": ["Our DFT code, r²SCAN single point, 2 runs (10 atoms): 8 s (50 k-points) and 16 s (162 k-points) on 4 vCPUs (AMD EPYC).", "Our DFT code, r²SCAN single point with band energies, 2 runs (10 atoms, 98 k-points): 9 s (bands at 89 k-points) and 10 s (bands at 67 k-points) on 16 vCPUs (AMD EPYC).", "Our DFT code, r²SCAN single point with band energies, 3 runs (10 atoms): from 6 s (81 k-points, bands at 4 k-points) to 18 s (98 k-points, bands at 45 k-points) on 4 vCPUs (AMD EPYC), summing to 37 s.", "Our DFT code, HSE06 single point with band energies (10 atoms, 4×4×4 k-mesh, bands at 2 k-points): 3.4 min on 16 vCPUs (Intel Xeon).", "Our DFT code, r²SCAN DFPT Γ-point phonons, permittivity and Born charges with their ground state (10 atoms, 98 k-points, further k-points of its own for the field's response): 1.9 min on 16 vCPUs (AMD EPYC).", "pydefect, finite-size charge corrections, 10 runs: 3 to 4 s each on 4 vCPUs (AMD EPYC), summing to 31 s.", "Its runs, timed or not, include those on the perfect crystal, and the semilocal search for the defect's structures."]}}